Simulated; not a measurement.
{"formula": "Ba3Ti2O7", "space_group": "I4/mmm", "property": "large polarons", "method": {"name": "r²SCAN, by Fröhlich's model and Feynman's solution of it, from the band masses, the Born charges and the vibrations at Γ", "program": "dft", "known_error": "In our tests on six simple semiconductors and halides, the electrons' coupling lay within 20% of the value that follows from measurements in five (listed by Devreese, arXiv:cond-mat/0004497) and was half of it in CuCl (whose measured phonon we took from memory), and holes, edges of d or f bands and compounds of Pb, Bi or Po weren't tested."}, "notes": ["The remaining notes are on the crystal's structure and ground state.", "The gap in r²SCAN is typically 20 to 30% too narrow, by our tests."], "caution": "Some of these results are doubtful; see the notes after them.", "values": {"electron_frohlich_coupling": null, "electron_polaron_binding_meV": null, "electron_polaron_mass_m_e": null, "hole_frohlich_coupling": null, "hole_polaron_binding_meV": null, "hole_polaron_mass_m_e": null, "mean_longitudinal_polar_phonon_meV": null}, "structure": {"cell": {"a": 4.004, "c": 21.34}, "sites": [["Ba", "2a", 0, 0, 0], ["Ba", "4e", 0, 0, 0.1833], ["Ti", "4e", 0, 0, 0.405], ["O", "2b", 0, 0, 0.5], ["O", "4e", 0, 0, 0.3142], ["O", "8g", 0, 0.5, 0.0945]], "relaxed_in": "r²SCAN", "starting_structure": "a calculated one from the Alexandria database"}, "ground_state": {"method": "r²SCAN", "program": "dft", "energy_above_hull_meV_per_atom": 7, "magnetic_order": "none"}, "notes_on_the_results": {"notes": ["A vibration at Γ is imaginary, at 166i cm⁻¹, so the crystal would distort. That vibration's kinetic energy is 52% O and 48% Ti. The model can't be solved with that vibration. ε∞, which doesn't depend on the vibrations, is 5.15."]}, "run_times": {"this_property": ["r²SCAN DFPT Γ-point phonons, permittivity and Born charges with their ground state (12 atoms, 100 k-points, further k-points of its own for the field's response): 22 s on 16 vCPUs (AMD EPYC).", "r²SCAN single point with band energies, 6 runs (12 atoms, 64 k-points): from 6 s (bands at 5 k-points) to 16 s (bands at 105 k-points) on 4 vCPUs (AMD EPYC), summing to 56 s.", "Together these used 9.6 vCPU-minutes."]}}